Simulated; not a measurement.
{"formula": "Li8Sb2Po", "space_group": "Immm", "property": "refractive index and optical absorption", "method": {"name": "r²SCAN by independent particles, moved to HSE06's gap, without excitons, local fields, phonons or spin–orbit coupling", "program": "dft", "known_error": "In our tests on 54 crystals with direct gaps over 1.2 eV, it missed the refractive index measured below the gap by 3% on average, while Abbe numbers were about a quarter too high, and absorption near the edge was often only half the measured."}, "notes": ["If p, d or f levels of Sb and Po form a band edge, spin–orbit coupling mixes them, which can brighten a weak or forbidden transition, though not one that parity forbids, and can shrink the spread between polarisations.", "The onsets share the error of HSE06's gap. We have no test against measurement on compounds of Po or At, and in our tests on 56 of Tl, Pb or Bi, HSE06 without spin–orbit coupling missed the measured gap by 0.5 eV on average, and was usually too wide.", "Coordinates of k are in the reciprocal axes of the conventional cell.", "The remaining notes are on the crystal's structure and ground state.", "Nearly all the compounds of Po from which the hull is built are copies of like elements' compounds, so a missing competing phase is likelier than usual.", "Without spin–orbit coupling, the gap in r²SCAN of a compound of Pb, Bi or Po can be far wider than the real one, as it is in PbTe and Bi₂Te₃.", "With spin–orbit coupling a gap in r²SCAN is usually too narrow, so it needn't be nearer the real one than the gap without."], "caution": "Some of these results are doubtful; see the notes after them.", "values": {"refractive_index_at_long_wavelengths": 2.79, "electronic_permittivity": 7.81, "refractive_index_at_589_nm": 3.27, "refractive_index_at_589_nm_by_polarisation": {"along a": 3.13, "along b": 3.39, "along c": 3.3}, "birefringence_at_long_wavelengths": 0.083, "birefringence_at_589_nm": 0.265, "abbe_number": null, "onset_of_direct_absorption_at_1_per_μm_eV": 1.98, "onset_above_band_gap_eV": 0.55, "onset_of_direct_absorption_at_10_per_μm_eV": 2.81, "direct_absorption_at_589_nm_per_μm": 2.9, "efficiency_of_an_ideal_solar_cell_0.5_μm_thick_by_direct_absorption_percent": 16.6}, "structure": {"cell": {"a": 4.657, "b": 6.612, "c": 14.085}, "sites": [["Li", "4g", 0, 0.2867, 0], ["Li", "4i", 0, 0, 0.1801], ["Li", "8l", 0, 0.2318, 0.3393], ["Sb", "4j", 0.5, 0, 0.3232], ["Po", "2b", 0, 0.5, 0.5]], "relaxed_in": "r²SCAN", "starting_structure": "a guess, made by putting other elements into another crystal's structure, with its cell estimated from like compounds, by learned potentials and a fit to DFT's volumes"}, "ground_state": {"method": "r²SCAN", "program": "dft", "energy_above_hull_meV_per_atom": 19, "magnetic_order": "none"}, "notes_on_the_results": {"notes": ["Every transition is moved up by 0.11 eV, which makes the least direct gap 1.43 eV, as in HSE06. That is also its band gap, to within 0.02 eV.", "The transition across r²SCAN's least direct gap, at the zone-boundary point k = (0, 0, 1), is forbidden or nearly so: its Kane energy 2|p|²/m is under 0.01 eV. The first transition at that point whose mean Kane energy is 1 eV or more lies 1.85 eV higher.", "Direct absorption that is under 1 per μm, but can still matter in a thick piece, begins at the least direct gap of 1.43 eV.", "Some polarisation reaches 1 per μm at 1.86 eV, and at 2.41 eV all of them do, a spread of 0.55 eV. By axis, it is first reached at 2.41 eV along a, 1.86 eV along b and 2.01 eV along c.", "Up to 8 eV, the mean ε₂, smoothed by 0.1 eV, has a peak of 25 at 4.0 eV.", "Light of 589 nm lies above the direct gap, so the index there is the real part of a complex one, which we haven't tested and which can change fast with the wavelength. The mean index rises by 0.3134 from 656 to 486 nm, for an Abbe number of 7.3, which doesn't count, since the crystal absorbs at or near those wavelengths.", "Sunlight (AM1.5G) offers 31.9 mA/cm² above the band gap of 1.42 eV, of which a film 500 nm thick on a mirror, with no reflection at its front, absorbs 16.3. With only the radiative loss of a perfect absorber with that gap, a film's efficiency would be 16.6%.", "Spin–orbit coupling, which is left out, narrows the band gap by 0.30 eV, but hardly changes the least direct one."]}, "run_times": {"this_property": ["HSE06 single point with band energies (11 atoms, 72 k-points, bands at 1 k-point): 26 s on 16 vCPUs (Intel Xeon).", "r²SCAN single point with independent-particle optics, 2 runs (11 atoms, 72 k-points): 18 s (1 k-point for the optics, 16 empty bands) and 2.2 min (43 empty bands, k·p interpolation between the k-points) on 4 vCPUs (Intel Xeon).", "Together these used 17 vCPU-minutes."]}}